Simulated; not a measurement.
{"formula": "Fe2(HPO3)F2", "space_group": "Pnma", "property": "altermagnetism and spin splitting", "method": {"name": "r²SCAN+U (U = 2.5 eV on Fe)", "program": "dft", "known_error": "Its classing of a given order agreed with a second analysis for all 137 antiferromagnets in our tests, and r²SCAN overstated the largest splitting by 40% in the one metal that we set against photoemission (Yang et al., arXiv:2405.12575)."}, "notes": ["These values belong to the calculated collinear order, which may well not be the real one, and another order would have others.", "The splittings leave out spin–orbit coupling, and are between each band and the same band of the other spin at its k-point. A mean splitting is over a mesh of 251 k-points that is skewed to keep off the planes where symmetry allows no splitting. Bands are paired in order of energy, which understates a splitting where they cross.", "The remaining notes are on the crystal's structure and ground state.", "In our tests on oxides, the gap in r²SCAN with a U missed measured ones by 0.5 eV on average, and was about as often too wide as too narrow.", "r²SCAN+U can choose the wrong magnetic order, or give one to a crystal that really has none."], "values": {"is_altermagnet": true, "largest_spin_moment_within_a_sphere_μB": 3.48, "wave_type": "d", "mean_splitting_in_the_top_1_eV_of_filled_states_eV": 0.001, "mean_splitting_in_the_bottom_1_eV_of_empty_states_eV": 0.008, "largest_splitting_in_those_filled_states_eV": 0.003, "is_clearly_below_other_sorts_of_order": false, "best_other_order_less_best_altermagnet_meV_per_magnetic_atom": 0.1}, "structure": {"cell": {"a": 7.347, "b": 10.058, "c": 5.496}, "sites": [["Fe", "8d", 0.0979, 0.0617, 0.2476], ["H", "4c", 0.2579, 0.25, 0.8149], ["P", "4c", 0.3366, 0.25, 0.5847], ["O", "4c", 0.1821, 0.25, 0.3935], ["O", "8d", 0.0469, 0.6243, 0.0641], ["F", "8d", 0.1524, 0.5465, 0.5817]], "relaxed_in": "r²SCAN+U (U = 2.5 eV on Fe)", "starting_structure": "a calculated one from the Materials Project"}, "ground_state": {"method": "r²SCAN+U", "program": "dft", "energy_above_hull_meV_per_atom": 0, "magnetic_order": "antiferromagnetic"}, "notes_on_the_results": {"notes": ["In the calculated order, spins are parallel out to 3.36 Å, and opposed in all of the Fe–Fe pairs at 3.67 Å and in all at 3.75 Å. The real crystal's pattern can be another.", "It is an altermagnet, of d-wave type. No translation or inversion takes one spin's atoms to the other's, but a twofold screw rotation does. So the two spins' bands are split, with a sign that changes across two surfaces through Γ. Of the orders that were searched, the best that isn't an altermagnet lies 2.7 meV per Fe higher. An order that alternates from cell to cell is no altermagnet. For each of the 7 distinct ways to double the cell, the one that is most like this order was also run, with no atom moved from this order's own relaxed structure. The lowest of those, which alternates across the (010) planes, lies within 0.5 meV per Fe of it, which is too close to rank. The energy that is given for the best other order counts the lowest of the doubled cells too."]}, "run_times": {"this_property": ["r²SCAN+U single point with band energies (36 atoms, 96 k-points, bands at 125 k-points, spin-polarised): 71 s on 16 vCPUs (AMD EPYC).", "r²SCAN+U single point, 8 runs (spin-polarised): from 22 s (36 atoms, 64 k-points) to 1.9 min (72 atoms, 32 k-points) on 16 vCPUs (AMD EPYC), summing to 9.4 min.", "Together these used 2.8 vCPU-hours."]}}